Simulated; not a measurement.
{"step": "CH3C(O)CHC(CH2)O* + O* → CH2C(O)CHC(CH2)O* + OH*", "face": "Ir(100)", "about": "Part of a network of reactions for the thermal atomic layer deposition of Ir on itself. The slab was cut from the crystal at rev-vdW-DF2's lattice (a = 3.859 Å), and is 7.7 Å thick, with its lowest 60% of atoms held. In rev-vdW-DF2 its surface energy is 22% above that of the lowest face that was tried, (111). In rev-vdW-DF2's tests of this slab with Cl, CO and an adatom, a finer k-mesh than the energies' moved an energy of adsorption by up to 0.009 eV (0.5%), a wider cell (where the site was the same) by 0.02 eV (0.9%), and more held layers by 0.06 eV (3.3%), where the percentages are of those energies' mean size. This face is as it was cut. A real clean Ir(100) takes on a denser, nearly hexagonal top layer, which many adsorbates undo, and which wasn't calculated.", "method": "Plane-wave PAW DFT in our DFT code. rev-vdW-DF2 made the structures and vibrations, from starts that learned potentials proposed, and r²SCAN+rVV10, optB88-vdW and RPBE are single points on those structures. optB88-vdW is close kin to rev-vdW-DF2, so their agreement shows little, and RPBE has no dispersion, so it binds large fragments too weakly. A star marks what is adsorbed. Each fragment is alone in its cell on a clean face, where a film that grows is crowded and rough. Energies are electronic, with no zero-point energy unless they say so. The slab is Ir80, with its lowest 48 atoms held, in a cell of 1.19 nm² by 25 Å, with a dipole correction. Its k-mesh is 2×2 shifted for structures and 3×3 shifted for energies, which are extrapolated from a Gaussian smearing of 0.2 eV. Each energy had a search for lower electronic states. rev-vdW-DF2's also tested for a magnet, and the other methods have spin only where it found one. Wavenumbers are with the slab held still, so by the reduced mass the stretch of a bond to one of its atoms is too low, by up to about half where that atom is much the lighter. Reactants and products are each at their lowest found, and apart, from runs that aren't among those timed here. Atoms count as bonded within 1.22 times the sum of their covalent radii plus 0.1 Å, and hollows of different stacking aren't told apart.", "search": "The learned potential PET-MAD began 18 scans and 40 guesses with the bonds half made, and refined the lowest, which it also tried at 24 other places. Another learned potential climbed from 32 copies of the lowest tops. DFT tried 3 of the lowest paths, and a lower one may exist. Moves between sites and conformers are taken to be faster than the step. One calculator jumped between all these structures, which is the likely cause of any warning on its trajectory's energy.", "known_errors": ["Against 15 barriers of small molecules on Ru, Rh, Ir and NiAl, derived from measurements (three are those of functionals that match molecular beams, one of them RPBE), the mean absolute error was 0.41 eV (46% of the mean size) in rev-vdW-DF2, 0.50 (55%) in r²SCAN+rVV10, 0.35 (39%) in optB88-vdW and 0.16 (18%) in RPBE. On average rev-vdW-DF2 put the 7 from the gas 0.56 eV (77%) too low, the 5 splittings on the surface 0.29 eV (31%) too low and the 3 recombinations 0.28 eV (22%) too high. In rev-vdW-DF2, 29 differences between them of over 0.2 eV (0.87 on average) were 58% off, and 86% had the right sign. So rev-vdW-DF2 missed our pass mark (0.2 eV and 25%, with differences under 50% off and 85% right in sign). RPBE met it. Trends between faces are barely tested. No measured case had a halogen, a precursor or a large ligand, or was on Mo or a silicide.", "A random 162 steps were searched again on PET-MAD alone, about three times as hard and from another seed. In rev-vdW-DF2 its top was over 0.1 eV lower (about 14% of a typical barrier) in 24, and that much higher in 11. Only 10 of the lower ones were converged saddles that lead to the products, and those were at most 0.5 eV lower.", "As a test of the program alone, VASP made r²SCAN+rVV10 single points on the same structures for 1099 steps of smaller fragments without spin. Its barriers differed from our DFT code's by a mean 0.004 eV (0.6% of their mean size), and by at most 0.03."], "outcome": "The top is a saddle that was converged on DFT's forces, with a negative curvature along its mode. DFT relaxations from its two sides gave the structures before and after it. Those could stop at 0.05 eV/Å, so either may be a shelf and no true minimum.", "top_above_the_reactants_eV": {"rev-vdW-DF2": 0.89, "r²SCAN+rVV10": 0.98, "optB88-vdW": 0.87, "RPBE": 0.77, "range": "0.21 eV, 24% of their mean size (0.11 eV without RPBE)"}, "reaction_energy_eV": {"rev-vdW-DF2": -0.51, "r²SCAN+rVV10": -0.64, "optB88-vdW": -0.47, "RPBE": -0.43, "range": "0.21 eV, 41% of their mean size (0.17 eV without RPBE)", "signs": "agree"}, "rates": {"about": "By transition-state theory, at kT/h over the highest in free energy of the top and the two sides, with no tunnelling, diffusion or count of equivalent paths. Where two fragments meet, a constant is per site, and is to be multiplied by both coverages. The adsorbate's atoms vibrate harmonically on a rigid slab, with imaginary modes and those under 50 cm⁻¹ raised to that, which understates the entropy of what is loosely bound.", "°C": [200, 300, 400], "forward": {"rev-vdW-DF2_zero_point_change_to_the_top_eV": -0.13, "rev-vdW-DF2_prefactor_over_the_top_at_300_°C_per_s": "1.2e+13", "log10_rate_constant_per_s": {"rev-vdW-DF2": [4.9, 6.4, 7.4], "r²SCAN+rVV10": [4.0, 5.6, 6.8], "optB88-vdW": [5.1, 6.5, 7.6], "RPBE": [6.3, 7.5, 8.4], "range": [2.3, 1.9, 1.6], "range_without_RPBE": [1.1, 0.9, 0.8]}}, "backward": {"rev-vdW-DF2_zero_point_change_to_the_top_eV": -0.15, "rev-vdW-DF2_prefactor_over_the_top_at_300_°C_per_s": "1.3e+13", "log10_rate_constant_per_s": {"rev-vdW-DF2": [-0.3, 2.1, 3.8], "r²SCAN+rVV10": [-2.6, 0.2, 2.1], "optB88-vdW": [0.3, 2.6, 4.2], "RPBE": [1.9, 3.9, 5.3], "range": [4.5, 3.7, 3.2], "range_without_RPBE": [2.9, 2.4, 2.1]}}}, "in_rev-vdW-DF2": {"apart": {"CH3C(O)CHC(CH2)O*": "C to 1 Ir (×3); O to 2 Ir (×2)", "O*": "O to 2 Ir", "CH2C(O)CHC(CH2)O*": "C to 1 Ir (×3); O to 2 Ir (×2)", "OH*": "O to 2 Ir"}, "along_the_path": {"before": {"eV_against_the_top_on_the_structures_mesh": -0.62, "parting_C9–H12_Å": 1.1, "forming_H12–O14_Å": 3.17, "bonded": "C to 1 Ir (×2); O to 2 Ir (×2); O to 1 Ir"}, "top": {"eV_against_the_top_on_the_structures_mesh": 0.0, "parting_C9–H12_Å": 1.37, "forming_H12–O14_Å": 1.24, "bonded": "C to 1 Ir (×3); O to 2 Ir (×2); O to 1 Ir"}, "after": {"eV_against_the_top_on_the_structures_mesh": -0.21, "parting_C9–H12_Å": 2.08, "forming_H12–O14_Å": 1.0, "bonded": "C to 1 Ir (×3); O to 2 Ir (×2); O to 1 Ir"}}, "at_the_top": {"bonds_to_the_slab_Å": {"C1–Ir(s)": [2.13], "C4–Ir(s)": [2.48], "O5–Ir(s)": [2.22, 2.24], "C6–Ir(s)": [2.11], "O13–Ir(s)": [2.11], "O14–Ir(s)": [2.0, 2.03]}, "own_bonds_Å": {"C1–C4": 1.44, "C4–O5": 1.36, "C4–C6": 1.47, "C6–C8": 1.49, "C8–C9": 1.41, "C9–H12": 1.37, "C8–O13": 1.31, "H12–O14": 1.24}, "bader_charge_e": -1.34, "bader_charges_e": {"C1": -0.1, "C4": 0.51, "O5": -0.99, "C6": -0.12, "C8": 0.72, "C9": -0.15, "O13": -1.06, "O14": -0.88}, "work_function_eV": {"clean": 5.81, "with_it": 5.0}, "d_band_centre_of_the_bonded_atoms_when_clean_eV": -2.02, "largest_move_of_a_slab_atom_Å": 0.12, "wavenumbers_cm-1": "1145i 100 137 162 186 218 259 307 333 351 373 406 441 483 531 563 609 623 647 682 755 802 891 919 941 962 979 993 1145 1188 1251 1274 1284 1293 1382 1408 1482 3011 3014 3025 3094 3118", "structure_Å": "C1 0.00 0.00 2.16; H2 0.67 -0.80 2.50; H3 -0.97 0.04 2.67; C4 0.64 1.27 1.91; O5 1.98 1.29 1.68; C6 0.00 2.58 2.10; H7 0.72 3.31 2.49; C8 -1.38 2.82 2.60; C9 -1.57 3.91 3.47; H10 -2.58 4.04 3.88; H11 -0.73 4.23 4.10; H12 -1.56 4.82 2.45; O13 -2.43 2.21 2.11; O14 -1.57 5.60 1.48; Ir(s) -0.24 -0.11 0.05; Ir(s) 2.56 -0.12 0.06; Ir(s) 2.56 2.72 0.05; Ir(s) -0.17 2.71 0.00; Ir(s) -2.92 2.63 0.10; Ir(s) -3.00 5.43 0.09; Ir(s) -0.13 5.43 0.06"}}, "run_times": ["a search for a fragment's poses with the learned potential PET-MAD (93 atoms): 831 s on 16 vCPUs (Intel Xeon).", "a search for a step's saddles with the learned potential PET-MAD (94 atoms): 2,092 s on 16 vCPUs (AMD EPYC).", "rev-vdW-DF2 search for a saddle and its ends in our DFT code, with the learned potential PET-MAD choosing the steps (94 atoms): 1,302 s on 16 vCPUs (AMD EPYC).", "rev-vdW-DF2 relaxation of a slab in our DFT code (80 atoms): 58 s on 16 vCPUs (Intel Xeon).", "rev-vdW-DF2 single point on a slab in our DFT code, with a search for lower electronic states, 3 runs (80 to 94 atoms): 29 to 641 s each on 16 vCPUs (AMD EPYC).", "r²SCAN+rVV10 single point on a slab in our DFT code, with a search for lower electronic states, 2 runs (80 to 94 atoms): 193 to 259 s each on 16 vCPUs (AMD EPYC).", "optB88-vdW single point on a slab in our DFT code, with a search for lower electronic states, 2 runs (80 to 94 atoms): 49 to 111 s each on 16 vCPUs (AMD EPYC).", "RPBE single point on a slab in our DFT code, with a search for lower electronic states, 2 runs (80 to 94 atoms): 56 to 83 s each on 16 vCPUs (AMD EPYC).", "searches for saddles and their ends with a learned potential, and not DFT (94 atoms): 5 s on one shared H100.", "rev-vdW-DF2 force constants of an adsorbate by finite differences in our DFT code, 3 runs (94 atoms): 898 to 1,044 s each on 16 vCPUs (AMD EPYC, Intel Xeon)."]}